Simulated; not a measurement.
{"material": "MnAs on AlGaN₂(10-10)", "family": "contacts to nitride semiconductors", "design": {"semiconductor": "AlGaN2", "face": "(10-10)", "contact": "MnAs"}, "method": "Our DFT code. The contact is strained by up to 7% to fit the semiconductor's face, in up to eight orientations. For each, the learned potential PET-MAD searches where the two crystals end and how their outer atoms lie. Cells are ranked by its interface energy plus its energy for straining 1 nm of the contact. The lowest four, of those within 0.4 J/m² of the lowest, are relaxed in r²SCAN with PAW at 480 eV. Each alternates semiconductor and contact, with no vacuum and two interfaces, which are searched separately. Unless the face is polar, its barrier is the mean of the two. The electrostatic potential in the semiconductor's middle places the bulk's HSE06 band edges against r²SCAN's Fermi level, and the result is the mean over the cells. A cell's k-mesh is shifted to leave out the zone's centre and its other high-symmetry points, so that r²SCAN's narrow gap holds the Fermi level back less. VASP supplied the edges' small steps from the k-mesh to the true extrema, and the valence edge's rise by spin–orbit coupling.", "check_against_measurements": {"summary": "This method failed its comparison with measurements on such contacts. Against published electron barriers of 13 contacts on GaN and AlN, it was 1.16 eV off (root mean square), though studies of n-type and p-type layers differ by more than that among themselves. Within one study, the difference between two contacts was 1.00 eV off, which is worse than the 0.42 eV of predicting none. AlGaN₂, BN, most compounds and interface energies are unchecked. That comparison came before the search was made to favour stoichiometric faces, and a rerun of most of its cases was still worse than predicting none. The calculated gaps of GaN and AlN are 3.15 and 5.61 eV, against a measured 3.43 (Liu et al., MRS Proceedings) and 6.02 (Physical Review B 82, 075208, 2010). So these values are this method's, and aren't known to be a real contact's.", "properties": {}}, "no_result": "1 of its 1 cells gave no result, as their electrons didn't reach self-consistency, their distances or energies were impossible, or their runs were lost.", "run_times": ["structure search with the learned potential PET-MAD (206 atoms): 1,226 s on 16 vCPUs (AMD EPYC)."]}